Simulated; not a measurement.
{"formula": "Pd4Pt15Ag", "space_group": "P4/mmm", "property": "orbital make-up of the electronic states", "method": {"name": "r²SCAN, with Löwdin's projections of the states", "program": "our DFT code", "known_error": "In our tests on 61 crystals, our DFT code and VASP agreed within 0.05 eV on a centre and 1 point on a share nine times in ten, but another choice of orbitals often changes a share by 10 to 60% of itself, and typically moves a centre by 0.1 eV, or by 0.3 for an early metal's d and 0.7 for a metal's p."}, "notes": ["Our DFT code projects the states on free atoms' orbitals, made orthogonal by Löwdin's method, and our own script averages over energy, so counts and shares are approximate.", "A shell's centre is the mean energy of the middle 80% of its filled states, over all its element's atoms, and its marks are the means around their 10% and 90% points. Its count includes its share of the bonds, so a formally empty shell has one too.", "Energies are from the Fermi level, and states are counted down to −12 eV. A shell may have gaps between its marks, so its centre is a mean and needn't be a level. Weight in a distant band can pull a mark far out, and the centre too.", "Densities of states are of both spins, and are converged to about 5%, except beside narrow peaks and in dips. Those at the Fermi level are averaged over about 0.1 eV, so beside a steep edge they take in its tail.", "The rest of the states lies in shells that aren't named, such as most elements' outer s, or in no orbital, as between the atoms. Most metals' empty p shells aren't projected on, so their neighbours' counts and shares take in part of that weight.", "These states are calculated without spin–orbit coupling, which would split Pt 5d."], "values": {"filled_shells": {"Pd 4d": {"electrons_per_atom": 9.2, "centre_eV": -2.82, "lower_mark_eV": -5.5, "upper_mark_eV": -0.5}, "Pt 5d": {"electrons_per_atom": 8.9, "centre_eV": -3.23, "lower_mark_eV": -5.8, "upper_mark_eV": -0.6}, "Ag 4d": {"electrons_per_atom": 9.8, "centre_eV": -4.39, "lower_mark_eV": -6.1, "upper_mark_eV": -1.8}}, "states_at_the_fermi_level_per_eV_per_atom": 1.6, "mean_states_per_eV_per_atom_in_ranges_from_the_fermi_level": {"−1.5 to 0 eV": 1.4, "−0.3 to 0 eV": 1.75, "0 to 0.3 eV": 1.21, "0 to 1.5 eV": 0.53}, "shares_at_the_fermi_level_percent": {"Pt 5d": 73, "Pd 4d": 22, "Ag 4d": 1, "the rest": 5}, "states_at_the_fermi_level_per_eV_per_atom_of_its_element": {"Pd 4d": 1.8, "Pt 5d": 1.55, "Ag 4d": 0.17}}, "structure": {"cell": {"a": 3.932, "c": 19.731}, "sites": [["Pd", "2g", 0, 0, 0.202], ["Pd", "2g", 0, 0, 0.4007], ["Pt", "1c", 0.5, 0.5, 0], ["Pt", "2e", 0, 0.5, 0.5], ["Pt", "2h", 0.5, 0.5, 0.2011], ["Pt", "2h", 0.5, 0.5, 0.4007], ["Pt", "4i", 0, 0.5, 0.1017], ["Pt", "4i", 0, 0.5, 0.3012], ["Ag", "1a", 0, 0, 0]], "relaxed_in": "r²SCAN", "starting_structure": "a calculated one from the Alexandria database"}, "ground_state": {"method": "r²SCAN", "program": "our DFT code", "energy_above_hull_meV_per_atom": 11, "magnetic_order": "none"}, "notes_on_the_results": {"notes": ["Within 1.5 eV of the Fermi level the density of states, per eV and atom and averaged over about 0.1 eV, is highest (1.80) at −0.20 eV. Within 1.5 eV of the Fermi level it is lowest (0.23) at +1.15 eV."]}, "run_times": {"this_property": ["Our DFT code, r²SCAN single point with density of states (20 atoms, 243 k-points, 1,156-point k-mesh for the density of states): 1.8 min on 16 vCPUs (Intel Xeon)."]}}